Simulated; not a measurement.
{"formula": "LaMg2InSn", "space_group": "Cmcm", "property": "plasma frequency and Fermi velocity", "method": {"name": "r²SCAN", "program": "The DFT code and BoltzTraP2 26.3.1", "known_error": "In our tests on 28 metals, its plasma frequencies missed the measured ones by 13% in the median and were mostly too high, most of all in the magnets Fe and FeSn, at 1.7 and 2.6 times the measured."}, "notes": ["BoltzTraP2 interpolated the bands from 2443 irreducible k-points. The sums over the Fermi surface are at 300 K, without spin–orbit coupling. The plasma frequency is Drude's, unscreened. All electrons are taken to have one mean free path λ, which isn't calculated. Correlations that make electrons heavier are left out."], "structure": {"cell": {"a": 4.792, "b": 11.338, "c": 9.691}, "sites": [["La", "4c", 0, 0.4482, 0.25], ["Mg", "8f", 0, 0.2658, 0.5859], ["In", "4a", 0, 0, 0], ["Sn", "4c", 0, 0.1658, 0.25]], "relaxed_in": "r²SCAN", "starting_structure": "a calculated one from the Alexandria database"}, "values": {"plasma_frequency_eV": 3.12, "rms_fermi_velocity_1e5_m_per_s": 5.55, "resistivity_times_mean_free_path_1e-16_ohm_m2": 30.1, "lowest_plasma_frequency_eV": 2.94, "highest_plasma_frequency_eV": 3.26, "resistivity_times_mean_free_path_along_best_axis_1e-16_ohm_m2": 28.3, "resistivity_times_mean_free_path_along_worst_axis_1e-16_ohm_m2": 33.1}, "ground_state": {"method": "r²SCAN", "program": "dft", "energy_above_hull_meV_per_atom": 101, "magnetic_order": "none"}, "notes_on_the_results": {"notes": ["The plasma frequency is 3.26 eV along b, 3.16 along c and 2.94 along a, with a root mean square of 3.12. On their own k-mesh, these sums have 0.32 states per eV and atom at the Fermi level.", "The resistivity times λ is 28.3 × 10⁻¹⁶ Ω m² along b, 29.3 along c and 33.1 along a, with a harmonic mean of 30.1."]}, "run_times": {"this_property": ["r²SCAN single point with band energies, 9 runs (10 atoms, 160 k-points): from 10 s (bands at 320 k-points) to 79 s (bands at 2,443 k-points) on 16 vCPUs, summing to 4.7 min.", "BoltzTraP2, band interpolation and Boltzmann transport, 5 runs (10 atoms): from 4 s (5 bands, 144 irreducible k-points) to 34 s (6 bands, 2,443 irreducible k-points) on 4 vCPUs (Intel Xeon), summing to 56 s.", "Together these used 79 vCPU-minutes."]}}